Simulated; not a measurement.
{"formula": "Al7S10", "space_group": "R32", "property": "Seebeck coefficient against doping and temperature", "of": {"carriers": "electrons"}, "method": {"name": "Boltzmann equation at a constant relaxation time, on r²SCAN's bands with spin–orbit coupling", "program": "The DFT code and BoltzTraP2 26.3.1", "known_error": "In our only tests with gaps over 1 eV in r²SCAN, on three oxides and TiCoSb, whose gaps reach 2.2 eV, it fell short of all 14 measured coefficients, typically by a third. Our checks add no k-points between the lines that a note describes, so a value can occasionally be off by several times what they show, above all where many bands cross near an edge, as in a supercell."}, "notes": ["Each mass is that of one parabolic band with as many electrons and the same conductivity or Seebeck coefficient.", "The values without an axis are for grains of all orientations side by side.", "While one sign of carrier conducts, the coefficient depends on how the relaxation time changes with energy, and not on its length. The second set of values has scattering in proportion to the density of states, which in doped crystals missed measurements by more, nearly always falling short, and sometimes had the wrong sign.", "The highest power factor is sought among the dopings of 10¹⁷ to 10²¹ per cm³ that give the coefficient the carriers' own sign, and leave the Fermi level within 0.5 eV of the gap.", "Doping only moves the Fermi level in the static crystal's bands, which is crude at 10²¹ per cm³. Phonon drag and polarons are left out, and whether the crystal can be so doped or so heated isn't calculated.", "The remaining notes are on the crystal's structure and ground state.", "The gap in r²SCAN is typically 20 to 30% too narrow, by our tests."], "values": {"net_doping_per_cm3": [1e+18, 1e+19, 1e+20, 1e+21], "seebeck_coefficient_microvolt_per_K": {"300 K": [-563, -366, -181, -30], "600 K": [-641, -443, -247, -64], "900 K": [-678, -480, -282, -90]}, "seebeck_coefficient_with_scattering_by_density_of_states_microvolt_per_K": {"300 K": [-500, -304, -126, -6], "600 K": [-592, -394, -202, -42], "900 K": [-641, -443, -248, -70]}, "seebeck_coefficient_by_axis_microvolt_per_K": {"a": {"300 K": [-573, -376, -189, -23], "600 K": [-643, -445, -248, -54], "900 K": [-674, -476, -278, -79]}, "c": {"300 K": [-557, -360, -175, -34], "600 K": [-640, -442, -247, -71], "900 K": [-681, -482, -285, -96]}}, "conductivity_over_relaxation_time_1e18_per_ohm_m_s": {"300 K": [0.03, 0.3, 2.8, 17], "600 K": [0.023, 0.23, 2.2, 14], "900 K": [0.018, 0.18, 1.7, 12]}, "conductivity_over_relaxation_time_by_axis_1e18_per_ohm_m_s": {"a": {"300 K": [0.017, 0.17, 1.7, 11], "600 K": [0.014, 0.14, 1.3, 8.6], "900 K": [0.011, 0.11, 1.0, 7.1]}, "c": {"300 K": [0.055, 0.55, 5.1, 30], "600 K": [0.041, 0.4, 3.9, 26], "900 K": [0.032, 0.32, 3.1, 23]}}, "fermi_level_above_the_conduction_band_bottom_eV": {"300 K": [-0.1, -0.04, 0.03, 0.17], "600 K": [-0.27, -0.15, -0.02, 0.16], "900 K": [-0.46, -0.28, -0.1, 0.14]}, "conductivity_mass_in_electron_masses": {"300 K": [0.95, 0.95, 1.0, 1.7], "600 K": [1.2, 1.2, 1.3, 2.0], "900 K": [1.6, 1.6, 1.7, 2.3]}, "seebeck_mass_in_electron_masses": {"300 K": [1.7, 1.7, 1.7, 0.98], "600 K": [1.6, 1.6, 1.5, 1.1], "900 K": [1.4, 1.4, 1.4, 1.1]}, "highest_power_factor_over_relaxation_time_1e10_W_per_m_K2_s": {"300 K": 9.3, "600 K": 15, "900 K": 17}, "doping_at_that_power_factor_per_cm3": {"300 K": 1e+20, "600 K": 2e+20, "900 K": 3e+20}, "seebeck_coefficient_at_that_power_factor_microvolt_per_K": {"300 K": -156, "600 K": -181, "900 K": -188}, "gap_of_these_bands_eV": 3.09}, "structure": {"cell": {"a": 12.859, "c": 16.184}, "sites": [["Al", "6c", 0, 0, 0.0795], ["Al", "18f", 0.0087, 0.5931, 0.7491], ["Al", "18f", 0.0771, 0.8832, 0.273], ["S", "6c", 0, 0, 0.3213], ["S", "9d", 0.4255, 0, 0], ["S", "9e", 0.8112, 0, 0.5], ["S", "18f", 0.0325, 0.5694, 0.387], ["S", "18f", 0.0694, 0.1884, 0.135]], "relaxed_in": "r²SCAN", "starting_structure": "a guess, made by putting other elements into another crystal's structure, and relaxing or resizing it with learned potentials"}, "ground_state": {"method": "r²SCAN", "program": "dft", "energy_above_hull_meV_per_atom": 10, "magnetic_order": "none"}, "notes_on_the_results": {"notes": ["The bands have a gap of 3.09 eV, against a gap of 3.09 eV without spin–orbit coupling.", "Within 0.3 eV of their bottom, the conduction bands have minima at a point near k = (0, 0, 0.75) (2 valleys) and at a point near k = (0, 0.02, 0.54) (2 valleys, 0.24 eV higher). Here k is in the reciprocal axes of the conventional cell. Valleys with a barrier of under 15 meV between them count as one. Where two bands cross, the interpolation can make the crossing look like a valley.", "The sums count the calculated bands' states within 1.2 eV of the band edges, with BoltzTraP2's limit on the Fermi function's argument (fd._FD_XMAX) set to 60. For the second set, our script finds the mean squared velocity at each energy in bins of 0.005 meV, on up to eight randomly shifted k-meshes.", "BoltzTraP2 interpolated the bands from 321 k-points that symmetry leaves distinct, and misses further points near the edges by about 1 meV. The crystal's lattice planes lie up to 9.2 Å apart, so each k-point near a band edge was put on a line of 12 across the zone, at right angles to those planes. As a check, the sums were repeated with lines of half as many, with other random shifts. That changes the given tables of Seebeck coefficients and conductivities by 1% or less, with a coefficient's size taken as at least 86 μV/K and at most 500."]}, "run_times": {"this_property": ["r²SCAN+SOC single point with band energies, 3 runs (34 atoms, 3×3×3 k-mesh): from 69 s (bands at 12 k-points) to 4.1 min (bands at 69 k-points) on 16 vCPUs (Intel Xeon), summing to 8.8 min.", "r²SCAN+SOC single point with band energies (34 atoms, 3×3×3 k-mesh, bands at 198 k-points): 14 min on 16 vCPUs (Intel Xeon).", "BoltzTraP2, band interpolation and Boltzmann transport, 2 runs (34 atoms, 34 bands): 22 s (321 irreducible k-points) and 22 s (251 irreducible k-points) on 4 vCPUs (AMD EPYC).", "BoltzTraP2, band interpolation and search for valleys (34 atoms, 34 bands, 129 irreducible k-points): 2 s on 4 vCPUs (AMD EPYC).", "Together these used 6.1 vCPU-hours."]}}